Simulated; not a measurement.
{"series": "Mo(OH)Cl4* → MoCl4* + OH*, on the clean faces of conductors", "what_changes": "the face", "about": "These values are gathered from the members' own records, and the series may have further members that aren't given here. A pair of members is compared in the methods that have both. The methods disagree on it if two put it in opposite orders, each by more than any stated margin, and it's otherwise too close to tell if one is within that margin. Signs are counted likewise. A percentage is null where the mean size is within the margin. Agreement between methods doesn't show that they're right.", "quantities": [{"quantity": "the reaction's energy, in eV", "methods_and_checks": ["Plane-wave PAW DFT. rev-vdW-DF2 made the structures and vibrations, from starts that learned potentials proposed, and r²SCAN+rVV10, optB88-vdW and RPBE are single points on those structures. optB88-vdW is close kin to rev-vdW-DF2, so their agreement shows little, and RPBE has no dispersion, so it binds large fragments too weakly. A star marks what is adsorbed. Each fragment is alone in its cell on a clean face, where a film that grows is crowded and rough. Energies are electronic, with no zero-point energy unless they say so. Against 9 binding energies of H, O and small molecules on Ru, Rh and Ir, derived from measurements, the mean absolute error was 0.33 eV (29% of the mean size) in rev-vdW-DF2, 0.49 (43%) in r²SCAN+rVV10, 0.33 (29%) in optB88-vdW and 0.29 (25%) in RPBE. In rev-vdW-DF2, all of them were too strong. RPBE's error is mostly that of NH₃ and two alkanes, which it binds too weakly or not at all. In rev-vdW-DF2, 7 differences between them of over 0.2 eV (0.61 on average) were 25% off, and 100% had the right sign. So rev-vdW-DF2 missed our pass mark (0.2 eV and 25%, with differences under 50% off and 85% right in sign). Trends between faces are barely tested. No measured case had a halogen, a precursor or a large ligand, or was on Mo or a compound. In all 26 whole reactions that were checked against tabulated enthalpies (of metal halides, carbonyls and RuO₄), all four methods put the way from the gaseous precursor to the film too far uphill, by a mean 1.6 to 1.9 eV a molecule (47% to 57% of the mean size). Their spread doesn't show this error, and how it's shared among the steps is unknown."], "members": [{"member": "Mo(110)", "rev-vdW-DF2": -1.03, "r²SCAN+rVV10": -1.11, "optB88-vdW": -1.04, "RPBE": -0.93}, {"member": "Mo(111)", "rev-vdW-DF2": 0.15, "r²SCAN+rVV10": 0.23, "optB88-vdW": -0.01, "RPBE": -0.06}, {"member": "Mo(321)", "rev-vdW-DF2": -0.84, "r²SCAN+rVV10": -0.94, "optB88-vdW": -0.91, "RPBE": -0.98}, {"member": "Mo₃Si(110)", "rev-vdW-DF2": -0.16, "r²SCAN+rVV10": 0.08, "optB88-vdW": -0.19, "RPBE": -0.16}, {"member": "Mo₅Si₃(110)", "note": "MoCl4* is 0.79 eV higher in rev-vdW-DF2 in the lowest pose found with no bond past the usual limit.", "rev-vdW-DF2": -0.46, "r²SCAN+rVV10": -0.41, "optB88-vdW": -0.48, "RPBE": -0.54}, {"member": "hexagonal MoSi₂(10-11)", "note": "Mo(OH)Cl4* moves an atom of the slab by 0.97 Å, so it doesn't simply lie on the face as that was cut. MoCl4* moves an atom of the slab by 0.96 Å, so it doesn't simply lie on the face as that was cut.", "rev-vdW-DF2": -0.11, "r²SCAN+rVV10": 0.02, "optB88-vdW": -0.09, "RPBE": -0.22}, {"member": "tetragonal MoSi₂(110)", "rev-vdW-DF2": -0.35, "r²SCAN+rVV10": -0.44, "optB88-vdW": -0.34, "RPBE": -0.28}, {"member": "tetragonal MoSi₂(112)", "rev-vdW-DF2": -0.25, "r²SCAN+rVV10": -0.34, "optB88-vdW": -0.32, "RPBE": -0.45}, {"member": "β-Mo₂N(001)", "note": "Mo(OH)Cl4* has a moment in r²SCAN+rVV10 that differs from rev-vdW-DF2's by over 2 μB, so that energy may include the slab's own magnetism. MoCl4* has a moment in r²SCAN+rVV10 that differs from rev-vdW-DF2's by over 2 μB, so that energy may include the slab's own magnetism.", "rev-vdW-DF2": -0.25, "r²SCAN+rVV10": -0.37, "optB88-vdW": -0.42, "RPBE": -0.11}], "agreement": {"margin": 0.05, "all methods but RPBE": {"on_each_member's_sign": {"agree": 6, "disagree": 1, "too_close_to_tell": 2}, "on_each_pair's_order": {"agree": 30, "disagree": 2, "too_close_to_tell": 4}}, "all methods": {"on_each_member's_sign": {"agree": 6, "disagree": 2, "too_close_to_tell": 1}, "on_each_pair's_order": {"agree": 26, "disagree": 5, "too_close_to_tell": 5}}, "r²SCAN+rVV10 against rev-vdW-DF2": {"on_each_member's_sign": {"agree": 7, "disagree": 1, "too_close_to_tell": 1}, "on_each_pair's_order": {"agree": 32, "disagree": 0, "too_close_to_tell": 4}, "mean_difference": 0.00222, "mean_absolute_difference_as_percent_of_the_mean_size": 27.2, "mean_absolute_difference_in_changes_between_members_as_percent_of_their_mean_size": 34.3}, "optB88-vdW against rev-vdW-DF2": {"on_each_member's_sign": {"agree": 8, "disagree": 0, "too_close_to_tell": 1}, "on_each_pair's_order": {"agree": 32, "disagree": 1, "too_close_to_tell": 3}, "mean_difference": -0.0556, "mean_absolute_difference_as_percent_of_the_mean_size": 15.6, "mean_absolute_difference_in_changes_between_members_as_percent_of_their_mean_size": 18.9}, "RPBE against rev-vdW-DF2": {"on_each_member's_sign": {"agree": 8, "disagree": 1}, "on_each_pair's_order": {"agree": 29, "disagree": 2, "too_close_to_tell": 5}, "mean_difference": -0.0478, "mean_absolute_difference_as_percent_of_the_mean_size": 29.2, "mean_absolute_difference_in_changes_between_members_as_percent_of_their_mean_size": 37.2}}}, {"quantity": "the barrier, as the rise from the reactants to the highest of them, the top and the products, in eV", "methods_and_checks": ["Plane-wave PAW DFT. rev-vdW-DF2 made the structures and vibrations, from starts that learned potentials proposed, and r²SCAN+rVV10, optB88-vdW and RPBE are single points on those structures. optB88-vdW is close kin to rev-vdW-DF2, so their agreement shows little, and RPBE has no dispersion, so it binds large fragments too weakly. A star marks what is adsorbed. Each fragment is alone in its cell on a clean face, where a film that grows is crowded and rough. Energies are electronic, with no zero-point energy unless they say so. Against 15 barriers of small molecules on Ru, Rh, Ir and NiAl, derived from measurements (three are those of functionals that match molecular beams, one of them RPBE), the mean absolute error was 0.41 eV (46% of the mean size) in rev-vdW-DF2, 0.50 (55%) in r²SCAN+rVV10, 0.35 (39%) in optB88-vdW and 0.16 (18%) in RPBE. On average rev-vdW-DF2 put the 7 from the gas 0.56 eV (77%) too low, the 5 splittings on the surface 0.29 eV (31%) too low and the 3 recombinations 0.28 eV (22%) too high. In rev-vdW-DF2, 29 differences between them of over 0.2 eV (0.87 on average) were 58% off, and 86% had the right sign. So rev-vdW-DF2 missed our pass mark (0.2 eV and 25%, with differences under 50% off and 85% right in sign). RPBE met it. Trends between faces are barely tested. No measured case had a halogen, a precursor or a large ligand, or was on Mo or a silicide. In all 26 whole reactions that were checked against tabulated enthalpies (of metal halides, carbonyls and RuO₄), all four methods put the way from the gaseous precursor to the film too far uphill, by a mean 1.6 to 1.9 eV a molecule (47% to 57% of the mean size). Their spread doesn't show this error, and how it's shared among the steps is unknown."]}]}